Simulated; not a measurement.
{"property": "binding of a point defect to a dislocation", "host": "GaN", "host_structure": "wurtzite", "dislocation": "threading screw (c-type) dislocation", "burgers_vector": "[0001], 5.18 Å long", "line": "[0001]", "form": "a bonding that the learned potential proposed", "defect": "interstitial Mg", "series": ["Interstitials at the threading screw (c-type) dislocation in GaN, by defect", "Interstitial Mg at the dislocations of GaN, by dislocation"], "definition": "The defect's energy in the perfect crystal less that at its best place found at the core, each over the same cell without it, so that a positive value means attraction. The defect is defined by the atoms added and removed, and may take any shape. The main value has the Fermi level at the middle of each method's own gap, and on each side the charge that HSE06 makes stable there, among those found. The cores' own bands keep their filling.", "cell": "A periodic cell of 672 atoms, 10.4 Å long along the line, has two straight dislocations of opposite sign. Each lies 18 Å from the nearest other, and the cell was strained to cancel its mean stress, except along the line. One dislocation takes the defect.", "method": "Plane-wave PAW DFT in our DFT code, at 0 K, with no vibrations or spin–orbit coupling. Every run has a cutoff of 330 eV (the middle of its fade, and below the program's default for many elements) and Gaussian smearing of 0.01 eV. r²SCAN relaxed the structures, at its own lattice. The values in HSE06 and a dielectric-dependent r²SCAN hybrid (18.4% exact exchange, which is 1/ε∞ in r²SCAN) are single points on those. Each supercell's energy follows our DFT code's search for lower electronic states, magnetic ones included. The reference is a perfect supercell of 672 atoms with the same length along the line. Forces are under 0.02 eV/Å, at the k-point (¼, ¼, ¼). Charged cells have Kumagai and Oba's correction, with r²SCAN's static permittivity (a mean of 9.9), and the two cells are aligned by the potential at the atoms farthest from the cores. A charge counts only where our own test finds its carriers bound to the defect, and not spread through the cell or along a core. A carrier that only a hybrid's own relaxation would trap is missed.", "search": "At the core the learned potential PET-MAD made 96 relaxations, from unlike hollows and other places and from random leaps. At each charge of the main search another learned potential relaxed 76 starts. In 248 more in all, the interstitial had changed places with a near atom. DFT relaxed 24 structures: the lowest of those, and at other charges its own lowest and some with a bond opened. The perfect crystal was searched likewise, with 3 in DFT.", "known_errors": "This kind of calculation missed its small check against measurements. In Si, r²SCAN binds neutral O 44% and neutral B 90% more strongly than measured, and neutral Au 53% more weakly, though measurements average over sites. A weaker check of sites, mostly against images of nitride alloys, passed with 9 of 10: in eight cases in GaN, AlN and diamond (four from one experiment) r²SCAN puts the solute on the observed side of the core, as its size alone would, and in GaN it picks the dislocation that gathers more Al, but not the one that gathers more Mg. Binding energies in other hosts, and the charge levels, are unchecked. In 15 repeats, a cell with 1.8 times the atoms changed r²SCAN's binding by 0.025 eV (3%) on average, and by up to 0.08 eV (20%) for a charged dopant in GaAs. In 5, a longer line changed it by 0.016 eV (1%) on average. In 29 random cases, two searches from different seeds, one twice as wide and neither with exchanges of atoms, gave main values within 0.05 eV in 25. For a vacancy and an interstitial in SiC they differed by 0.6 and 0.7 eV (19 and 66%). In 6 cases the energy at some charge differed by over 0.1 eV, so the other charges and the levels are less sure. On 67 bindings in 14 semiconductors, r²SCAN in VASP differed by 0.024 eV (2%) on average, and at most by 0.18 eV (43%), for Cu in InP. That leaves out five in which VASP ended in another spin state, and those in which it gave no value. In 58 tests of r²SCAN, PBEsol and RPBE on small cells, these settings gave forces within 0.5% of those at 600 eV with the default cores.", "doubts": ["Some of these results are doubtful; see the notes after them."], "charge": {"at_the_core": 0, "in_the_perfect_crystal": 2}, "binding_energy_eV": {"r²SCAN": 2.53, "HSE06": 2.32, "dielectric-dependent r²SCAN hybrid": 2.56}, "agreement": "All find attraction. They span 0.24 eV, or 10% of their mean size.", "by_charge": {"+2": {"r²SCAN at the core": "4 N at 1.94–2.31 Å, 0.0 μB", "r²SCAN in the perfect crystal": "6 N + 3 Ga at 2.04–2.38 Å, 0.0 μB", "binding_eV": {"r²SCAN": 2.14, "HSE06": 2.15}}, "+1": {"r²SCAN at the core": "3 N at 1.95–2.09 Å, 1.0 μB", "r²SCAN in the perfect crystal": "leaves electrons in a band"}, "0": {"r²SCAN at the core": "3 N at 1.98–2.06 Å, 0.0 μB", "r²SCAN in the perfect crystal": "leaves electrons in a band"}, "−1": {"r²SCAN at the core": "4 N at 2.02–2.15 Å, 1.0 μB", "r²SCAN in the perfect crystal": "not calculated"}, "−2": {"r²SCAN at the core": "4 N + 1 Ga at 2.04–2.54 Å, 0.0 μB", "r²SCAN in the perfect crystal": "not calculated"}}, "charge_levels": {"about": "Transitions between the charges that count, in eV above the perfect crystal's valence edge, so with no shallow, hydrogen-like ones. HSE06 has only the charges that r²SCAN makes stable in or near its gap, at the core or in the crystal. The core's are given only within the window in which the clean core stays neutral, as judged by the clean array's bands and by opening a bond to trap two carriers, with like trials of one.", "r²SCAN": {"crystal's_gap": 2.37, "in_the_perfect_crystal": "none found", "window": [1.02, 2.25], "at_the_core": {"0/−2": 2.2}, "binding_eV_with_the_Fermi_level_at_the_window's_ends": [2.2, 4.77]}, "HSE06": {"crystal's_gap": 3.21, "in_the_perfect_crystal": "none found", "window": [1.36, 3.07], "at_the_core": {"+2/0": 1.52, "0/−2": 2.84}, "binding_eV_with_the_Fermi_level_at_the_window's_ends": [2.15, 5.71]}}, "by_place": {"about": "r²SCAN's binding at each unlike place that it relaxed, with the charge +2 there and in the perfect crystal. It leaves out 1 where the defect didn't hold that charge or the other dislocation changed, which may be lower.", "columns": ["x from the core's middle (Å)", "y", "the clean site's volume (% over the crystal's)", "nearest atoms", "binding (eV)"], "rows": [[0.6, 0.8, 0.2, "4 N at 1.94–2.31 Å", 2.14], [2.7, 0.8, 0.5, "3 N at 1.95–2.08 Å", 1.92], [1.4, 0.0, 0.3, "3 N at 1.86–2.19 Å", 1.74]]}, "structures_in_r²SCAN": {"about": "Of the main states. Atoms are given in Å from the guest, with z along the line, and at the core y normal to {1-100}. The crystal's nearest neighbours are 1.95 Å apart. An interstitial's clean site is the six nearest atoms of the clean cell. A Löwdin charge depends on its basis, and suits only a comparison of the two places.", "clean_core": {"period_ang": 5.18, "in_5.18_ang_of_line": {"rings_of_3_4_5_or_7_atoms": {"4": 2, "7": 12}, "atoms_without_their_four_usual_neighbours": {"Ga bonded to 1 Ga and 3 N": 2, "N bonded to 3 Ga and 1 N": 2}}, "shortest_and_longest_bonds_ang": {"Ga–N": [1.88, 2.18], "Ga–Ga": [2.25, 2.25], "N–N": [1.48, 1.48]}, "least_and_greatest_bond_angle_deg": [73, 135]}, "at_the_core": {"ang_from_the_core's_middle": 2.3, "clean_site's_Voronoi_volume_percent_over_the_crystal's": 0.6, "electron's_potential_energy_at_the_clean_site_over_the_far_atoms'_eV": -0.15, "nearest_atoms": "3 N at 1.98–2.06 Å", "host_atoms_that_moved_over_0.3_bonds": 3, "Lowdin_charge_e": 1.67, "moment_added_to_the_cell_muB": 0.0, "atoms": ["Mg 0.00 0.00 0.00", "N -0.49 1.92 0.10", "N -0.36 -0.36 1.92", "N 1.21 -1.21 -1.14", "Ga -1.01 -0.27 -2.36", "Ga -1.87 -1.40 1.14", "N -2.17 -1.10 -0.98", "Ga -0.47 1.90 -1.81", "Ga 2.81 -0.38 -0.23", "Ga 1.24 -1.33 2.20", "Ga 1.22 2.56 0.51", "N 2.70 1.55 -0.49", "N 2.82 -0.31 1.74", "Ga -0.40 1.44 3.02", "Ga 1.22 -3.10 -0.78", "Ga -2.05 2.54 1.11"]}, "in_the_perfect_crystal": {"nearest_atoms": "6 N + 3 Ga at 2.04–2.38 Å", "host_atoms_that_moved_over_0.3_bonds": 0, "Lowdin_charge_e": 1.74, "moment_added_to_the_cell_muB": 0.0, "charge_correction_eV": 0.22, "atoms": ["Mg 0.00 0.00 0.00", "N 1.57 0.90 0.94", "N 0.00 -1.81 0.94", "N -1.57 0.90 0.94", "Ga 1.79 1.03 -1.11", "Ga 0.00 -2.07 -1.11", "Ga -1.79 1.03 -1.11", "N 1.55 -0.90 -1.57", "N 0.00 1.79 -1.57", "N -1.55 -0.90 -1.57", "Ga 1.69 -0.98 1.70", "Ga 0.00 1.95 1.70", "Ga -1.69 -0.98 1.70"]}}, "notes_on_the_results": {"doubts": ["Atoms over two bonds from the defect moved by up to 0.9 Å, so the core has shifted or been rebuilt, and the value holds for one defect in each 10 Å of line."]}, "run_times": ["r²SCAN relaxation of the host alone in the dipole's cell, with a search for lower electronic states, in our DFT code (672 atoms): 733 s on 32 vCPUs (AMD EPYC).", "a search of a defect's sites and shapes, with the learned potential PET-MAD, 2 runs (672 atoms): 348 to 646 s each on 16 vCPUs (AMD EPYC).", "r²SCAN relaxation of the defect in the dipole's cell, with a search for lower electronic states, in our DFT code, 24 runs (673 atoms): 767 to 6,225 s each on 32 vCPUs (AMD EPYC, Intel Xeon).", "relaxations with a learned potential, and not DFT, 13 runs (673 atoms): 9 to 51 s each on one shared H100.", "r²SCAN relaxation of the host after the guest has left, in the dipole's cell, with a search for lower electronic states, in our DFT code, 5 runs (672 atoms): 1,341 to 2,541 s each on 32 vCPUs (AMD EPYC).", "HSE06 single point of the defect in the dipole's cell, with a search for lower electronic states, in our DFT code, 3 runs (673 atoms): 82 to 91 s each on one H200.", "HSE06 single point of the host alone in the dipole's cell, with a search for lower electronic states, in our DFT code (672 atoms): 83 s on one H200.", "HSE06 single point of the defect in the dipole's cell, with a search for lower electronic states, in our DFT code (673 atoms): 137 s on one H100.", "r²SCAN relaxation of carriers that the clean core traps, in the dipole's cell, with a search for lower electronic states, in our DFT code, 8 runs (672 atoms): 875 to 9,835 s each on 32 vCPUs (AMD EPYC, AMD EPYC 9755, Intel Xeon).", "HSE06 single point of carriers that the clean core traps, in the dipole's cell, with a search for lower electronic states, in our DFT code (672 atoms): 83 s on one H200.", "HSE06 single point of carriers that the clean core traps, in the dipole's cell, with a search for lower electronic states, in our DFT code, which lacked memory, which ended unfinished, 2 runs: 1,740 to 2,451 s each on 60 vCPUs (AMD EPYC).", "HSE06 single point of carriers that the clean core traps, in the dipole's cell, with a search for lower electronic states, in our DFT code, 2 runs (672 atoms): 4,085 to 4,305 s each on 32 vCPUs (Intel Xeon).", "dielectric-dependent r²SCAN hybrid single point of the defect in the dipole's cell, with a search for lower electronic states, in our DFT code (673 atoms): 114 s on one H100.", "dielectric-dependent r²SCAN hybrid single point of the host alone in the dipole's cell, with a search for lower electronic states, in our DFT code (672 atoms): 111 s on one H100.", "r²SCAN relaxation of the host alone in the perfect supercell, with a search for lower electronic states, in our DFT code (672 atoms): 531 s on 32 vCPUs (AMD EPYC).", "r²SCAN relaxation of the defect in the perfect supercell, with a search for lower electronic states, in our DFT code, 3 runs (673 atoms): 682 to 1,820 s each on 32 vCPUs (AMD EPYC).", "HSE06 single point of the defect in the perfect supercell, with a search for lower electronic states, in our DFT code (673 atoms): 89 s on one H100.", "HSE06 single point of the host alone in the perfect supercell, with a search for lower electronic states, in our DFT code (672 atoms): 81 s on one H100.", "dielectric-dependent r²SCAN hybrid single point of the defect in the perfect supercell, with a search for lower electronic states, in our DFT code (673 atoms): 117 s on one H100.", "dielectric-dependent r²SCAN hybrid single point of the host alone in the perfect supercell, with a search for lower electronic states, in our DFT code (672 atoms): 99 s on one H200."]}